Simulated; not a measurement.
{"formula": "C7H10ClN", "space_group": "Pca2_1", "property": "electric field gradients and quadrupole couplings", "method": {"name": "r²SCAN+rVV10", "program": "dft", "known_error": "In our tests on 74 crystals, 83 quadrupole couplings of various elements lay typically 10% from the measured ones, and within 25% four times in five, though small ones can be far off."}, "notes": ["The gradients are for atoms at rest. Vzz is the tensor's principal value of largest size. A coupling is the size of eQVzz/h, for the isotope's tabulated quadrupole moment Q (Stone, IAEA, INDC(NDS)-0833, 2021). A site's number counts its element's sites in the structure's order.", "Our tests had no ²H, and no ¹⁴N in a molecule. Where water or a CH₃, NH₃ or NH₄ group turns, a measured coupling is an average, and can be far smaller.", "The remaining notes are on the crystal's structure and ground state.", "In a crystal of molecules, the gap in r²SCAN+rVV10 was typically 35 to 45% narrower than by G₀W₀ in our tests."], "caution": "Some of these results are doubtful; see the notes after them.", "values": {"sites": {"C1": {"Vzz_1e21_V_per_m2": 0.89, "asymmetry": 0.31}, "C2": {"Vzz_1e21_V_per_m2": -3.07, "asymmetry": 0.82}, "C3": {"Vzz_1e21_V_per_m2": 3.05, "asymmetry": 0.15}, "C4": {"Vzz_1e21_V_per_m2": 2.68, "asymmetry": 0.32}, "C5": {"Vzz_1e21_V_per_m2": 3.01, "asymmetry": 0.09}, "C6": {"Vzz_1e21_V_per_m2": 2.61, "asymmetry": 0.29}, "C7": {"Vzz_1e21_V_per_m2": 2.91, "asymmetry": 0.16}, "H1": {"Vzz_1e21_V_per_m2": 2.38, "asymmetry": 0.03, "isotope": "2H", "quadrupole_coupling_size_MHz": 0.164, "highest_NQR_line_MHz": 0.125}, "H2": {"Vzz_1e21_V_per_m2": 2.48, "asymmetry": 0.04, "isotope": "2H", "quadrupole_coupling_size_MHz": 0.171, "highest_NQR_line_MHz": 0.13}, "H3": {"Vzz_1e21_V_per_m2": 2.53, "asymmetry": 0.05, "isotope": "2H", "quadrupole_coupling_size_MHz": 0.175, "highest_NQR_line_MHz": 0.133}, "H4": {"Vzz_1e21_V_per_m2": 2.75, "asymmetry": 0.04, "isotope": "2H", "quadrupole_coupling_size_MHz": 0.19, "highest_NQR_line_MHz": 0.144}, "H5": {"Vzz_1e21_V_per_m2": 2.76, "asymmetry": 0.03, "isotope": "2H", "quadrupole_coupling_size_MHz": 0.191, "highest_NQR_line_MHz": 0.144}, "H6": {"Vzz_1e21_V_per_m2": 2.9, "asymmetry": 0.04, "isotope": "2H", "quadrupole_coupling_size_MHz": 0.2, "highest_NQR_line_MHz": 0.152}, "H7": {"Vzz_1e21_V_per_m2": 2.91, "asymmetry": 0.06, "isotope": "2H", "quadrupole_coupling_size_MHz": 0.201, "highest_NQR_line_MHz": 0.154}, "H8": {"Vzz_1e21_V_per_m2": 2.82, "asymmetry": 0.03, "isotope": "2H", "quadrupole_coupling_size_MHz": 0.195, "highest_NQR_line_MHz": 0.148}, "H9": {"Vzz_1e21_V_per_m2": 2.85, "asymmetry": 0.08, "isotope": "2H", "quadrupole_coupling_size_MHz": 0.197, "highest_NQR_line_MHz": 0.151}, "H10": {"Vzz_1e21_V_per_m2": 2.88, "asymmetry": 0.06, "isotope": "2H", "quadrupole_coupling_size_MHz": 0.199, "highest_NQR_line_MHz": 0.152}, "N": {"Vzz_1e21_V_per_m2": 2.28, "asymmetry": 0.24, "isotope": "14N", "quadrupole_coupling_size_MHz": 1.13, "highest_NQR_line_MHz": 0.912}, "Cl": {"Vzz_1e21_V_per_m2": -4.16, "asymmetry": 0.21, "Vzz_axis": "at 87° to the line to its nearest atom, an H", "isotope": "35Cl", "quadrupole_coupling_size_MHz": 8.22, "highest_NQR_line_MHz": 4.14}}}, "structure": {"cell": {"a": 15.394, "b": 5.353, "c": 8.511}, "sites": [["C", "4a", 0.1294, 0.199, 0], ["C", "4a", 0.1648, 0.8206, 0.1671], ["C", "4a", 0.1607, 0.8661, 0.6047], ["C", "4a", 0.1919, 0.0197, 0.0737], ["C", "4a", 0.19, 0.6659, 0.6938], ["C", "4a", 0.222, 0.6444, 0.2267], ["C", "4a", 0.219, 0.0403, 0.5461], ["H", "4a", 0.0358, 0.7743, 0.1009], ["H", "4a", 0.0505, 0.9554, 0.2633], ["H", "4a", 0.0602, 0.6408, 0.2734], ["H", "4a", 0.0751, 0.2467, 0.0769], ["H", "4a", 0.1024, 0.1179, 0.8925], ["H", "4a", 0.0919, 0.8861, 0.5799], ["H", "4a", 0.1442, 0.5297, 0.7379], ["H", "4a", 0.1624, 0.372, 0.9691], ["H", "4a", 0.1971, 0.4921, 0.2976], ["H", "4a", 0.1948, 0.1945, 0.4762], ["N", "4a", 0.0724, 0.7968, 0.2038], ["Cl", "4a", 0.0239, 0.2993, 0.3859]], "relaxed_in": "r²SCAN+rVV10", "starting_structure": "a measured one from the Crystallography Open Database"}, "ground_state": {"method": "r²SCAN+rVV10", "program": "dft", "energy_above_hull_meV_per_atom": 123, "magnetic_order": "none"}, "notes_on_the_results": {"notes": ["By Löwdin's projections, Cl's p orbital along the axis of Vzz holds 1.96 electrons, and the two across it 1.86 each on average. These counts move charge from anions to cations, so they compare only between sites with like neighbours, and to about 0.03 electron. In our tests an imbalance of under 0.2 electron followed the gradient poorly.", "Where the asymmetry is near 1, Vzz's sign and axis say little."]}, "run_times": {"this_property": ["r²SCAN+rVV10 single point with electric field gradients (76 atoms, 60 k-points): 25 s on 16 vCPUs (AMD EPYC).", "r²SCAN+rVV10 single point (76 atoms, 60 k-points): 44 s on 16 vCPUs (AMD EPYC).", "Together these used 18 vCPU-minutes."]}}